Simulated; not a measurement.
{"formula": "CsMgPO4", "space_group": "Pnma", "property": "spin–orbit splittings at the band edges", "method": {"name": "r²SCAN with spin–orbit coupling", "program": "dft", "known_error": "In our tests on 11 semiconductors with no atom heavier than tellurium, r²SCAN's split-off energies were typically 5% under the measured ones (in Carrier and Wei, arXiv:cond-mat/0403409), while its gaps are usually too narrow, and its spin splittings have had only one test against measurement (Sakano et al., arXiv:1205.3005)."}, "notes": ["The bands, and so the gap, were made self-consistent with spin–orbit coupling, with no atom moved.", "The crystal has an inversion, which with time reversal keeps every level twofold, so no band's spins are split.", "The remaining notes are on the crystal's structure and ground state.", "The gap in r²SCAN is typically 20 to 30% too narrow, by our tests."], "structure": {"cell": {"a": 8.836, "b": 5.553, "c": 9.781}, "sites": [["Cs", "4c", 0.0005, 0.25, 0.2045], ["Mg", "4c", 0.1805, 0.25, 0.5816], ["P", "4c", 0.2923, 0.25, 0.918], ["O", "4c", 0.2366, 0.25, 0.7697], ["O", "4c", 0.4652, 0.25, 0.9213], ["O", "8d", 0.2306, 0.0247, 0.9915]], "relaxed_in": "r²SCAN", "starting_structure": "a measured one from the Crystallography Open Database"}, "values": {"r²SCAN_gap_without_the_coupling_eV": 5.28, "r²SCAN_gap_with_the_coupling_eV": 5.29, "valence_top_at": "Γ", "conduction_bottom_at": "Γ", "valence_spin_splitting_meV": 0, "valence_spin_splitting_coefficient_α_eV_Å": 0, "conduction_spin_splitting_meV": 0, "conduction_spin_splitting_coefficient_α_eV_Å": 0}, "ground_state": {"method": "r²SCAN", "program": "dft", "energy_above_hull_meV_per_atom": 0, "magnetic_order": "none"}, "notes_on_the_results": {"notes": ["Without the coupling, neither edge is a threefold level that lies clear of the other bands, so no split-off energy is given."]}, "run_times": {"this_property": ["r²SCAN+SOC single point with band energies (28 atoms, 24 k-points, with a search for the band edges over many further k-points): 24 s on 16 vCPUs (AMD EPYC)."]}}